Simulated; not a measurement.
{"formula": "Li2V3WN6", "space_group": "C2/m", "property": "band gap", "method": {"name": "HSE06, without phonons or spin–orbit coupling", "program": "dft", "known_error": "In our tests HSE06 left no gap in two magnets that are measured to have one of about 1 eV or more."}, "notes": ["The calculation keeps the crystal's symmetry, so it could miss a gap that needs orbitals or charges to order, or atoms to pair.", "The remaining notes are on the crystal's structure and ground state.", "r²SCAN can give a metal moments that are too large, or that the real one lacks, and can choose the wrong order."], "caution": "Some of these results are doubtful; see the notes after them.", "structure": {"cell": {"a": 4.986, "b": 8.673, "c": 5.029, "beta": 108.42}, "sites": [["Li", "4g", 0, 0.163, 0], ["V", "2c", 0, 0, 0.5], ["V", "4h", 0, 0.3149, 0.5], ["W", "2b", 0, 0.5, 0], ["N", "4i", 0.2624, 0, 0.2671], ["N", "8j", 0.2496, 0.1648, 0.7482]], "relaxed_in": "r²SCAN", "starting_structure": "a calculated one from the Alexandria database"}, "values": {"band_gap_eV": 0.0, "sizes_of_the_largest_moments_within_atomic_spheres_μB": {"V": 1.04}}, "ground_state": {"method": "r²SCAN", "program": "dft", "energy_above_hull_meV_per_atom": 2, "band_gap_eV": 0.0, "band_gap_with_spin_orbit_eV": 0.0, "magnetic_order": "ferrimagnetic", "kind_of_order_is_decided_in_this_method": false}, "notes_on_the_results": {"notes": ["Neither spin has a gap at the Fermi level in HSE06.", "HSE06's state is the lower of two that were found with the d or f orbitals filled differently, by 2 meV per atom.", "The remaining notes are on the crystal's structure and ground state.", "The magnetic order is undecided, since the lowest states are too close to rank with confidence.", "Without a U, r²SCAN may turn an insulating nitride with moments into a metal: in our tests HSE06 opened a gap of over 0.3 eV in 12 of 40 such metals."]}, "run_times": {"this_property": ["HSE06 single point with band energies, 2 runs (12 atoms, 180 k-points, bands at 11 k-points, spin-polarised): 3.1 to 5.6 min each on 16 vCPUs (Intel Xeon).", "PBEsol+U single point, 5 runs (12 atoms, 3×3×3 k-mesh, spin-polarised): 9 to 20 s each on 4 vCPUs (Intel Xeon), summing to 61 s.", "PBEsol+U search for the lowest filling of the orbitals (12 atoms, 3×3×3 k-mesh, spin-polarised, light settings): 3.0 min on 4 vCPUs (Intel Xeon).", "PBEsol+U single point, 2 runs (12 atoms, 3×3×3 k-mesh, spin-polarised): 20 to 52 s each on 4 vCPUs (Intel Xeon).", "Together these used 2.7 vCPU-hours."]}}